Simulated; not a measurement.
{"formula": "BaMgAsF", "space_group": "P4/nmm", "property": "band gap", "method": {"name": "HSE06, without phonons or spin–orbit coupling, but for the values that name the coupling", "program": "dft", "known_error": "In our tests on 150 semiconductors to which it gave 1 to 4 eV, HSE06 missed the measured gap by 0.3 eV on average, and was up to about 1 eV too narrow in ionic ones."}, "notes": ["In our tests on 16 gaps under 4 eV, HSE06 with the coupling was 0.2 eV narrower than measured on average, and it can be 1 eV narrower in an ionic crystal."], "values": {"band_gap_eV": 2.2, "gap_type": "direct", "valence_top_at": "Γ", "conduction_bottom_at": "Γ", "least_direct_gap_eV": 2.2, "band_gap_with_spin_orbit_eV": 2.1}, "structure": {"origin_choice": 2, "cell": {"a": 4.397, "c": 9.608}, "sites": [["Ba", "2c", 0.25, 0.25, 0.346], ["Mg", "2a", 0.75, 0.25, 0], ["As", "2c", 0.25, 0.25, 0.8401], ["F", "2b", 0.75, 0.25, 0.5]], "relaxed_in": "r²SCAN", "starting_structure": "a calculated one, made by putting other elements into a structure from the Materials Project or the Crystallography Open Database and relaxing it with the learned potential PET-OMat"}, "ground_state": {"method": "r²SCAN", "program": "dft", "energy_above_hull_meV_per_atom": 0, "band_gap_eV": 1.96, "magnetic_order": "none"}, "notes_on_the_results": {"notes": ["The gap with spin–orbit coupling is HSE06's, less the 0.10 eV that the coupling takes from the gap in r²SCAN on this structure."]}, "run_times": {"this_property": ["HSE06 single point (8 atoms, 64 k-points): 14 s on 16 vCPUs (AMD EPYC).", "r²SCAN+SOC single point with band energies (8 atoms, 64 k-points, with a search for the band edges over many further k-points): 10 s on 16 vCPUs (AMD EPYC).", "Together these used 6.4 vCPU-minutes.", "Of these, the runs added for a study of the band edges with spin–orbit coupling (methods run: r²SCAN+SOC) used 2.7 vCPU-minutes.", "A calculation may also rest on runs that weren't added for it."]}}